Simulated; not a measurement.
{"property": "migration barrier of a dopant or an impurity", "host": "BAs", "host_structure": "zinc-blende", "guest": "S", "defect": "interstitial S", "charge": 0, "unpaired_electrons": 0, "choice_of_charge": "A rough first look in r²SCAN tried the charges +2, 0 and −2, and set aside −2, for which it had no lowest form that held its carriers. This one was taken as the lowest of the rest over part of the gap. It needn't be the stable one at a given Fermi level.", "definition": "The highest point of the lowest path that was found on which the guest can travel without end in at least one direction, counted from the defect's lowest form (a form is a relaxed local minimum), at a fixed charge and spin. As for diffusion in equilibrium, the path needn't pass through that form, though a guest that starts there has to get out of it first. The guest may take a host atom's site while that atom stays beside it (within 3.3 Å for the lowest form, unless the path has a lower one, and about 4.7 Å on the way, or 0.3 Å more in the larger cell). It leaves out the energy to form the defect, and any trapping at others.", "method": "Plane-wave PAW DFT in our DFT code, on the host's r²SCAN lattice, with the supercell fixed and all atoms free. Forms were relaxed from many starts and joined by climbing-image elastic bands, in r²SCAN at 420 eV, in 64 sites with 2×2×2 k-points. The search then went on from its low forms and hops in 216 sites with one mean-value k-point. In all it took 66 relaxations and 44 bands in r²SCAN. r²SCAN's barrier is from single points on the deciding structures, at 520 eV with 2×2×2 k-points. HSE06's adds to each of those the change from r²SCAN to HSE06 in the 64-site cell, where both relaxed the forms and the bands. HSE06 had no search of its own. The barrier has no spin polarisation. Single points at 420 eV, with the searches' k-points, then tested the lowest form and the highest saddle against r²SCAN's triplet and, if that lay under 2.5 eV above, against a start with opposite spins. Warnings about magnetism can come from those. There is no zero-point, thermal, spin–orbit or added dispersion term.", "known_errors": "Against measured barriers of interstitials, r²SCAN missed 13 in covalent semiconductors, mostly silicon, by 0.11 eV on average (at worst 0.75 too low); 5 of H, Li and He in TiO₂, SnO₂ and In₂O₃ by 0.42 eV on average (at worst 1.15 too low); and 10 loosely measured ones, most in nitrides, by 0.43 eV on average (at worst 1.15 too low). HSE06 did about as well. None was of a halogen or in HfO₂, ZrO₂ or Al₂O₃, and a measured barrier can include trapping or be along a harder direction. The search can miss a lower form or path. A second one, with other random starts and twice the effort, moved 3 of 97 barriers by over 0.1 eV. VASP, on the same structures, came within 0.02 eV of 18 r²SCAN barriers of closed-shell defects in hosts with a gap, on average, and 0.11 at worst.", "migration_barrier_eV": {"r2SCAN": 1.01, "HSE06": 1.17}, "r2SCAN_barrier_is_for_travel": "in all three dimensions", "directions": {"about": "These are r²SCAN's as relaxed, and those by extent count from form A. Directions and planes are in the conventional cell, and stand for their equivalents, which together may span more dimensions than one path does. All but the lowest had a lighter search, and so are upper bounds.", "r2SCAN_barriers_by_extent_of_travel_eV": {"in all three dimensions": 0.94}}, "path": {"about": "Structures and energies here are r²SCAN's as relaxed, before the final single points, and energies count from form A. A letter stands for all of a form's copies by symmetry, and a hop may be taken either way. Up to five of the lowest forms are listed, with those on the path. Other atoms than those named may lie well off their sites. A hop's end can differ from its form's energy, since with few k-points the copies do, and since nearly alike structures count as one form.", "forms": {"A": {"r2SCAN_energy_eV": 0.0, "is": "S between the sites. Nearest to the guest are 1 B at 1.76 Å and 1 As at 2.06 Å."}, "B": {"r2SCAN_energy_eV": 0.32, "is": "S between the sites. Nearest to the guest are 2 B at 1.86 to 1.95 Å and 1 As at 2.09 Å."}}, "hops": [{"hop": 1, "between": ["A", "A"], "largest_moves": "B by 0.9 Å and S by 0.8 Å", "r2SCAN_energies_along_it_eV": [-0.02, 0.07, 0.94, 0.05, -0.02], "is_the_highest": true}, {"hop": 2, "between": ["A", "A"], "largest_moves": "S by 1.2 Å and As by 1.1 Å", "r2SCAN_energies_along_it_eV": [0.11, 0.16, 0.33, 0.32, 0.65, 0.32, 0.29, -0.02]}, {"hop": 3, "between": ["A", "A"], "largest_moves": "S by 1.0 Å", "r2SCAN_energies_along_it_eV": [-0.02, 0.02, 0.07, 0.02, -0.02]}], "a_sequence_of_hops_that_repeats": [1, 2, 3], "at_the_highest_saddle": "Nearest to the guest are 1 B at 1.71 Å."}, "r2SCAN_as_relaxed_by_sites_in_the_supercell_eV": {"64": 1.0, "216": 0.94, "64, for the larger cell's form and saddle": 1.0}, "structures": {"about": "The cells are the host's r²SCAN ones. The atoms are those within 4.5 Å of the guest, in Å from it, as r²SCAN relaxed them. The saddle needn't lie beside the lowest form.", "space_group": "F-43m (216)", "conventional_cell_ang": [[4.784, 0.0, 0.0], [0.0, 4.784, 0.0], [0.0, 0.0, 4.784]], "supercell_ang": [[0.0, -14.351, 0.0], [-14.351, 0.0, 0.0], [0.0, 0.0, -14.351]], "lowest_form": ["S 0.00 0.00 0.00", "B -0.25 0.94 1.47", "As 1.76 -1.00 -0.39", "B 0.14 -1.97 -1.42", "As -1.34 2.04 0.03", "B -2.36 0.65 -1.23", "As -1.12 -0.61 -2.46", "As -1.24 -0.52 2.50", "B 2.63 0.57 -1.35", "B -2.30 -1.74 1.16", "As -1.09 -2.97 -0.06", "As 1.25 1.76 -2.39", "B 0.04 3.02 -1.20", "As 1.24 1.88 2.40", "B 2.60 -1.91 1.18", "As -3.52 -0.57 -0.04", "B 0.07 0.59 -3.63", "B 0.06 -1.75 3.55", "As 1.26 -2.97 2.33", "B 2.45 3.00 1.14", "As 3.67 1.79 -0.05", "B -2.48 3.16 1.22", "As 1.31 -3.11 -2.58", "B 0.08 -4.18 1.14", "B 2.44 0.61 3.53", "As 1.25 4.21 -0.04", "As 3.67 -0.59 2.34", "B -2.42 0.65 3.65"], "highest_saddle": ["S 0.00 0.00 0.00", "B -1.71 0.07 -0.07", "As 0.27 1.64 1.51", "As 0.27 -1.51 -1.64", "B 1.32 0.13 2.44", "B 1.32 -2.44 -0.13", "B 1.30 2.57 0.00", "B 1.30 0.00 -2.57", "As 2.42 -1.12 1.12", "As 2.40 1.25 -1.25", "As -2.55 -1.19 1.19", "As -2.53 1.33 -1.33", "B -1.16 -2.29 2.29", "B 3.62 0.07 -0.07", "B -1.16 2.43 -2.43", "As 0.03 -1.09 3.51", "As 0.03 -3.51 1.09", "B -1.22 2.58 2.44", "B -1.22 -2.45 -2.58", "As 0.03 3.65 -1.23", "As 0.03 1.23 -3.65", "B -3.64 0.09 2.37", "B -3.64 -2.37 -0.09", "B -3.63 2.50 -0.05", "B -3.63 0.05 -2.50", "As -2.39 1.28 3.54", "As -2.39 -3.54 -1.28"]}, "warnings_in_any_run_including_those_set_aside": {"cutoff_below_recommended": "The cutoff of 420 eV is below the recommended 500 eV.", "lost_moment": "An atom or the cell lost its initial magnetic moment.", "changed_spin": "The magnetic moment of an atom or the cell changed by 0.1 Bohr magnetons between two SCF runs.", "neb_end_point": "The last end point has a residual force of 0.166 eV/Å, so the barrier from this end point is underestimated."}, "run_times": ["a first look at one charge, with several r²SCAN relaxations side by side, in our DFT code (65 atoms): 614 s on 16 vCPUs (AMD EPYC).", "a stretch of the search, which is many r²SCAN relaxations and elastic bands, in our DFT code, 3 runs (65 to 217 atoms): 991 to 6,373 s each on 16 vCPUs (AMD EPYC).", "r²SCAN single point, in our DFT code, 2 runs (65 atoms): 34 to 37 s each on 16 vCPUs (AMD EPYC).", "r²SCAN single point, at the higher cutoff and on the finer mesh, in our DFT code, 2 runs (217 atoms): 204 to 228 s each on 16 vCPUs (AMD EPYC).", "relaxations in r²SCAN and then in HSE06, in our DFT code (65 atoms): 184 s on 16 vCPUs (AMD EPYC).", "elastic bands in r²SCAN and then in HSE06, with their ends' relaxations, in our DFT code (65 atoms): 765 s on 16 vCPUs (AMD EPYC).", "HSE06 single point, in our DFT code (65 atoms): 102 s on 16 vCPUs (AMD EPYC).", "r²SCAN single points that test a closed shell against spin-polarised states, in our DFT code (217 atoms): 525 s on 16 vCPUs (AMD EPYC).", "r²SCAN and HSE06 single points that test a closed shell against spin-polarised states, in our DFT code, 2 runs (65 atoms): 583 to 649 s each on 16 vCPUs (AMD EPYC)."]}